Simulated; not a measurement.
{"film": "amorphous In–Zn oxide (In:Zn = 1:2)", "defect": "an oxygen vacancy", "series": "Oxygen vacancies in amorphous In–Zn oxide (In:Zn = 1:2), from site to site", "method": "Plane-wave PAW DFT in our DFT code, at the one k-point (¼, ¼, ¼) and at the film's own fixed lattice. r²SCAN found the structures, with the middle of a smooth cutoff at 330 eV in the searches and then at 540 eV. HSE06, DD-PBE0 and HISS are single points at those structures, at 510 eV. DD-PBE0 has 1/ε∞ = 0.249 of exact exchange, by the film's calculated ε∞, and HISS is a double range-separated hybrid. An even number of electrons was relaxed without spin, and then tested for a lower magnetic state in r²SCAN, but in the hybrids only at saddles with a narrow gap. \"HSE06, relaxed\" is no single point, but has each structure converged again in HSE06. At each charge DFT relaxed starting structures about the site, and for a full shell that stayed there a learned potential proposed more. The lowest form at the site was taken, which needn't be the lowest in the cell. Where hops were searched, it then settled, step by step, into any lower minimum that it reaches with its electrons kept, either over less than 0.2 eV or, if that minimum is no hop away, by a way no higher than its lowest hop. Values are for the settled form unless they say otherwise. A vacancy lies at that O site of the perfect film which is left over when all O are matched to those by the least movement, so it can move while trapped electrons stay on some of the same metals. An ionised one often settles at another site, and its main level then includes that move. Annealing, which wasn't done, would let an ionised one find lower sites and the glass close up further about it, and so raise its levels. A formation energy has the Fermi level at the conduction edge, counts O from ½O₂ and H from ½H₂ at rest, and has Kumagai and Oba's correction for a charge's images. A level (q/q′) is the Fermi level at which those charges tie. Levels are counted from the same method's conduction edge in the perfect cell, with its atoms at rest, so a negative one is in the gap and a positive one in the band. That edge is at Γ, from a 2×2×2 mesh. Electrons that spread over more than a quarter of the atoms are the band's, and give no value. Atoms' shares and charges, lengths and harmonic wavenumbers are r²SCAN's. A free energy adds the ideal gas and three modes for each atom that comes or goes, and no other change in the film's vibrations or edges. To see whether the glass itself had relaxed, each full shell's form was undone, with any missing O put back in the best of up to 25 holes. A form one hop away wasn't, and may include such a gain. It's the end of one of the lowest few hops, and others may end lower. In, Ga and Zn count as bonded to O within 2.65, 2.35 and 2.5 Å, and to H within 2.45, 2.2 and 2.25. A bond to O is broken or made if it passes that by 0.15 Å on both sides. Coordinates are in Å from the O, the vacant site, the H or the middle of two H.", "film's_making": "The film is modelled by 7 cubic, periodic and stoichiometric cells of 156 atoms, with no surface and no hydrogen of their own. A learned potential cooled each from a melt, at 10 K/ps from 1,900 to 700 K, at no pressure. 1 more of this film's cells was dropped for beginning to crystallise. r²SCAN relaxed the cells to zero pressure, though a cube keeps a shear stress of about 1 GPa, and aged them: it put a vacancy (neutral, and +2) or a proton at each O, or a hydride beside each metal atom, relaxed, undid that and relaxed again, and kept any form that was over 0.04 eV lower with no O–O or metal–metal bond. A wider search can still find lower ones. A sputtered or ALD film isn't made so, and its structure may differ.", "known_errors": "At 34 sites r²SCAN's search was repeated with twice the effort and another seed. Of their 60 forms, 49 kept their energy within 0.05 eV. Seven came out lower, by up to 0.4 eV (about 30% of r²SCAN's gap), and four higher, by up to 0.75. Forms in five compositions were relaxed again in cells eight times as large, in r²SCAN at the lower cutoff and with no new search. Some bare vacancies then gave their electrons to the band, and fell by 0.4 to 1.5 eV (30% of r²SCAN's gap or more), so the small cell can hold forms that a film wouldn't. They were all three neutral ones whose filled level lay within 0.3 eV of the conduction edge, three of 13 from there to 0.7, and seven of nine at +1 within 0.6, but none of 13 deeper forms. With electrons kept at the defect, 39 levels moved by 0.05 eV (root mean square; 4% of that gap), and 81 formation energies by 0.06, but 20 others, in which more than five atoms move over 0.5 Å, by 0.18 (15%). At the same structures, 16 r²SCAN levels differed in VASP by 0.04 eV, and 40 formation energies by 0.07 (root mean squares; 3 and 5% of the gap). From each method's conduction edge, 29 levels lay on average 0.57 eV higher in r²SCAN than in the RPA with G₀W₀'s edge, and 0.40 higher in HSE06 (19 and 14% of G₀W₀'s gap). DD-PBE0's and HISS's differed from the RPA's by 2 and 5% of it (root mean squares), though their gaps are 17% wider. Where the ionised vacancy barely stays at its site, how far it settles depends on the search. ", "lab_check": "We found no measured thermodynamic level or formation energy of this defect in an amorphous film, so those and their trends with composition are unchecked. In crystalline ZnO, each method makes the vacancy deep, with no stable +1 charge, as is observed. Its filled level's depth there was 32% (1.0 eV) less than its absorption peak's energy in HSE06, which misses our bar of 0.8 eV, and 9 to 11% less in DD-PBE0 and HISS. With no bar set, 53 neutral vacancies' filled levels in amorphous InGaZnO₄ were compared with the mean optical depths of states in two sorts of transistor, which were put down to vacancies only by comparison with DFT. On average HSE06's were 17 and 31% too shallow, DD-PBE0's 36 and 13% too deep, and HISS's within 15%. HSE06's gap of amorphous InGaZnO₄ is 21% under measured ones, and DD-PBE0's and HISS's are 8 to 9% over.", "cell": {"atoms": "In24 Zn48 O84", "side_Å": 12.44, "film's_density_g/cm³": 6.17}, "site": "cell 3, site 136 (In2Zn2), an O that was chosen at random, apart from its cell's others", "that_O_in_the_perfect_film": {"its_metals_(and_how_many_O_each_has)": "Zn at 1.99 Å (4 O), Zn at 2.08 Å (4 O), In at 2.14 Å (5 O), In at 2.16 Å (6 O)", "Bader_charge_e": -1.29, "electron's_potential_energy_over_the_mean_at_O_eV": -0.02, "atoms_within_3.5_Å_xyz": "O 0.00 0.00 0.00; Zn -0.10 0.42 -1.94; Zn -1.84 0.94 0.27; In 0.52 -2.06 0.27; In 0.93 1.00 1.67; O 1.89 -1.05 1.61; O -1.61 1.67 -1.56; O -1.18 1.66 1.92; O -1.55 -2.53 -0.33; O 1.79 0.56 -2.57; Zn 2.52 1.64 -1.10; O -0.33 -1.20 -3.02; O -3.17 -0.25 0.98; O 1.11 2.99 -0.98; O 2.87 1.55 0.82; Zn -3.08 -1.32 -0.66"}, "cell's_gap_eV": {"r²SCAN": 0.9, "HSE06": 1.99, "DD-PBE0": 2.67, "HISS": 2.89, "HSE06, relaxed": 2.07}, "calculated_static_permittivity_in_the_correction": 14.1, "charges": [{"charge": "+2", "starting_structures": "27, of which 1 went to another place or bonding", "film's_change": {"furthest_move": "O by 0.97 Å", "move_over_0.5_Å": "1 O, 1 Zn and 1 In", "bonds_broken": "1 In–O and 1 Zn–O", "bonds_made": "2 In–O and 2 Zn–O"}, "atoms_within_3.5_Å_xyz": "O 1.51 -0.88 1.33; In 0.90 1.22 1.60; Zn -0.09 0.64 -2.14; In 0.45 -2.27 0.25; O 0.78 2.37 -0.32; O -1.25 1.65 1.80; O -1.61 1.62 -1.54; Zn -2.42 1.34 0.30; O -1.56 -2.47 -0.33; O -0.28 -1.13 -2.96; O 1.79 0.74 -2.53; Zn 2.59 1.93 -1.06; Zn -3.10 -1.25 -0.67; O -3.26 -0.25 1.00; O 2.97 1.58 0.88", "formation_energy_eV": {"r²SCAN": 2.73, "HSE06": 2.98, "DD-PBE0": 3.59, "HISS": 4.2, "HSE06, relaxed": 3.05}, "of_which_the_images'_correction_in_r²SCAN_eV": 0.34, "a_lower_form_one_hop_away": {"hop": "the vacancy moves", "barrier_in_r²SCAN_eV": 0.78, "formation_energy_eV": {"r²SCAN": 2.06, "HSE06": 2.24, "DD-PBE0": 2.85, "HISS": 3.2, "HSE06, relaxed": 2.31}}}, {"charge": "+1", "starting_structures": "3, of which 3 gave electrons to the conduction band", "no_form": "r²SCAN found none here, and the hybrids weren't tried."}, {"charge": "0", "starting_structures": "39, of which 10 gave electrons to the conduction band", "trapped_electrons": {"of_the_highest_filled_level": "Zn with 3 O has 14% (and gains 0.35 e), In with 4 O has 12% (and gains 0.43 e), In with 5 O has 9% (and gains 0.27 e)", "closest_of_those_metals": "Zn–In at 3.02 Å, against 3.38 in the perfect film"}, "film's_change": {"furthest_move": "Zn by 0.66 Å", "move_over_0.5_Å": "1 Zn", "bonds_made": "1 Zn–O"}, "atoms_within_3.5_Å_xyz": "Zn -0.05 0.29 -1.68; In 0.52 -2.00 0.21; In 0.87 1.02 1.62; O 1.86 -0.99 1.58; O -1.55 1.59 -1.49; Zn -2.38 1.32 0.30; O -1.22 1.66 1.81; O -1.56 -2.50 -0.33; O 1.80 0.54 -2.50; O -0.34 -1.18 -2.97; Zn 2.57 1.68 -1.09; O 1.13 3.00 -0.98; Zn -3.06 -1.27 -0.64; O 2.88 1.57 0.84; O -3.25 -0.25 1.02", "trapped_electrons'_Kohn–Sham_level_eV": {"r²SCAN": -0.03, "HSE06": -0.44, "DD-PBE0": -1.05, "HISS": -0.77, "HSE06, relaxed": -0.62}, "formation_energy_eV": {"r²SCAN": 3.75, "HSE06": 3.55, "DD-PBE0": 3.58, "HISS": 4.09, "HSE06, relaxed": 3.55}}], "level_(+2/0)_from_the_conduction_edge_eV": {"r²SCAN": 0.51, "HSE06": 0.29, "DD-PBE0": 0.0, "HISS": -0.05, "HSE06, relaxed": 0.25}, "that_level_with_the_lower_forms_one_hop_away_eV": {"r²SCAN": 0.85, "HSE06": 0.66, "DD-PBE0": 0.37, "HISS": 0.44, "HSE06, relaxed": 0.62}, "stable_charge_at_the_conduction_edge,_before_any_hop": {"r²SCAN": "+2", "HSE06": "+2", "DD-PBE0": "0", "HISS": "0", "HSE06, relaxed": "+2"}, "those_methods_agree_on_it": false, "notes": ["At charge 0, in r²SCAN, the highest filled level lies over the conduction edge or within 0.3 eV of it, so in a larger cell the band may take its electrons.", "At charge 0, r²SCAN's search found a way under 0.2 eV high on which it gives electrons to the conduction band.", "In DD-PBE0 and HISS, the other charge is the stable one after that hop."], "note_on_the_runs": "A run of rough relaxations has up to four, with the time of all and the steps of the longest.", "run_times": ["rough r²SCAN relaxations of a search, in our DFT code, 29 runs (155 to 156 atoms): 36 to 534 s each on 8 vCPUs (AMD EPYC, Intel Xeon).", "relaxations with a learned potential, and not DFT, 2 runs (155 atoms): 5 to 7 s each on one shared H100.", "r²SCAN relaxation and single point, in our DFT code, 3 runs (155 to 156 atoms): 115 to 133 s each on 8 vCPUs (AMD EPYC).", "single points in HSE06, DD-PBE0, HISS, with the search for lower states, in our DFT code, 3 runs (155 to 156 atoms): 33 to 35 s each on one H200.", "HSE06 relaxation and single point, in our DFT code, 3 runs (155 to 156 atoms): 17 to 18 s each on one H200.", "the molecule O₂ in each method, in our DFT code (2 atoms): 65 s on one H200.", "r²SCAN force constants by finite differences, in our DFT code (156 atoms): 187 s on 8 vCPUs (AMD EPYC).", "single points in r²SCAN, HSE06, DD-PBE0, HISS, with the search for lower states, in our DFT code (156 atoms): 93 s on one H200.", "single points in HSE06, with the search for lower states, in our DFT code (156 atoms): 37 s on one H200."]}